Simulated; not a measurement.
{"subject": "A step of wet etching: the Ge–Ge bond of Ge(GeH₃)₂(OH)–GeH₃, attacked in water by ClO⁻, as an oxidant, with 3 further water molecules", "context": "The cluster is a free molecule that stands for one site of germanium, with no lattice to hold it. The etchant is met in alkaline hypochlorite. Clusters and etchants are crossed systematically, so this needn't be a workable etch, and one step's rate isn't a film's etch rate.", "cluster_smiles": "[OH][Ge:1]([GeH3])([GeH3])[GeH3:2]", "etchant_smiles": "[O-:3][Cl:4]", "numbered_atoms": "1 is the centre, 2 leaves it, and 3 or an atom like it attacks, and parts from 4. Protons on N, O, S and halogens are free to move, so the names are of the starting forms.", "total_charge": -1, "method": {"search": "A learned potential (OrbMol-v2), with a correction for the solvent that we fitted to DFT, searched at random for the complexes, intermediates and saddles, with protons passing directly or by way of the other molecules. It kept only paths on which the named etchant breaks the named bond, though a water may bind the centre too, and which leave the cluster's other bonds whole. So an attack by another of the molecules, on another bond or on a capping group may be faster. Most of that search ran on a quicker network that we taught to copy the potential, which then refined the lowest. All structures are closed shells, so no path by way of radicals, or of the solid's own electrons and holes, was searched.", "structures_and_vibrations": "B3LYP-D4 in PySCF, in a C-PCM continuum of water with SMD's radii (but at least 2 Å for metals), then converged the lowest candidates, followed each saddle downhill to both its ends by relaxations in short steps, and gave the vibrations, by differences of its forces. Its basis is def2-SVP on H to F, and def2-TZVP on heavier atoms without the main groups' f functions, with diffuse functions on N, chalcogens and halogens. Every structure, vibration and energy here is from DFT or beyond. ", "energies": "Final energies are single points by PySCF, in the def2-TZVPD basis with density fitting, in SMD's continuum of water at 25 °C, with SMD18's radii for Br and I and at least 2 Å for each metal. Elements past Kr have def2's scalar-relativistic core potentials, and there is no other relativity, no spin–orbit coupling and no counterpoise correction. The second continuum is C-PCM, with 1.2 times the van der Waals radii (1.32 Å for H, and at least 2.4 Å for metals) and no surface tensions. The values in a vacuum are on the same structures. There most ions with two or more negative charges don't bind their last electrons, which only the basis holds in. CCSD(T) is a composite estimate of its basis limit in a vacuum, with ωB97M-V's solvation energy added: Hartree–Fock in quadruple zeta, MP2's correlation extrapolated from triple and quadruple zeta (both by PySCF), and Psi4's DLPNO-CCSD(T) less its local MP2 in triple zeta, with its normal cut-offs, but for a tight one on pairs and looser ones on triples. The bases are jun-cc-pV(n+d)Z for H, B to F and Al to Cl, cc-pwCVnZ for the d block, and aug-cc-pwCVnZ less its highest diffuse shell for the heavier p block, with core potentials from Cu on. The d block's outer cores and the heavier p block's d shells are correlated, and other cores are frozen. On 14 small reactions of ours, the local approximation was 0.014 eV (0.6% of their mean size) from canonical CCSD(T) on average, and at most 0.04 eV (3%), and bound every complex a little too weakly.", "charges_and_bond_orders": "Charges, Wiberg's bond orders (both in intrinsic atomic orbitals) and frontier levels are ωB97M-V's in SMD. Atoms are numbered by their lines in that point's own structure, and angles are in degrees.", "free_energies": "A free energy adds to each method's energy the zero-point and thermal terms of a rigid rotor and harmonic oscillator, with Grimme's free-rotor entropy for soft modes, at 1 mol/L. Each state is the lowest arrangement that was found for it, with no symmetry number or entropy of conformers, so values are for one bond. Changes of conformer and of hydrogen bonds, the moves of protons away from an intermediate's centre or within the reactants' and products' complexes, and a metal's uptake of water are all taken to be fast.", "barriers_and_rates": "The barrier is the largest rise in free energy along the path, from the separate reactants, their complex, or any intermediate that is reached before that rise's top. B3LYP-D4, with estimated thermal terms, judges which minima off the path are so reached. But where such a minimum seemed deep enough to raise the barrier, and its way in lay within about 30 kJ/mol of that top, ωB97M-V at 25 °C settles it for all methods. Every method's barrier is along the path that is lowest by ωB97M-V, which needn't be its own lowest. Rates are Eyring's, with no tunnelling or recrossing. The continuum is that of pure water at 25 °C at every temperature, which is a rough stand-in for a hot or concentrated bath, and its own entropy is counted in the energy. Bringing molecules together costs a gas's entropy here, so a barrier from the separate reactants probably grows too fast with temperature, by roughly 15 kJ/mol in 100 K, and these rates give no reliable activation energy."}, "known_errors": "These calculations missed their check against measurements, in every method. On 31 measured rates of molecules in water, ωB97M-V's barriers are 13 kJ/mol (17%) off on average, which is over a hundredfold in rate. It orders 49 of 53 clearly different pairs of molecules' rates rightly, but its differences are about as far off as the measured ones are large. Against 19 etch rates of Si, Ge and their compounds, each taken as one site's barrier, it's 27 kJ/mol (30%) off, and orders only 16 of 21 clear pairs rightly, so it doesn't predict selectivities. Its 22 activation energies are 30 kJ/mol (51%) too low on average. No molecule tested an oxidation, fluoride's attack on Si, or any bond of Si or Ge but Si–O, and nothing tested HfO₂, ZrO₂, a low-k film or any III–V compound but AlN. For bonds of Ge, ωB97M-V rightly makes SiGe slower than Si in TMAH, but with a barrier 40 kJ/mol (46%) too high. That of Ge in H₂O₂ is 57 (83%) too high, which wrongly makes it slower than Si there, though it really etches far faster. The products' complex is the lowest oxidised form that was found, which may lie further steps beyond the last saddle. The search sought only the transfer of the oxidant's O, and not of its Cl, which may be much faster. In our own tests, three new searches in place of the one, with an earlier and less thorough way of following them up, moved 102 barriers by 4 kJ/mol (6%) on average, 13 of them by over 10, and by at most 26. Converging and vibrating the structures again in a triple-zeta basis on every atom moved 21 smaller cases' barriers by 1.2 kJ/mol (1.4%) on average, and by at most 4. The forces leave out the grid's response. Adding it, on a finer grid, moved 34 structures' free energies by 0.3 kJ/mol on average (0.4% of a typical barrier), and by at most 3.", "separate_reactants": {"about": "The zero of every level is the cluster alone at 1 mol/L, and the etchant together with its waters at 1 mol/L, each in the continuum.", "cluster": {"centre": "Ge2", "centre's_charge": 0.46, "centre's_neighbours": [{"atoms": "Ge2–Ge5", "group": "GeH₃, which leaves", "length_ang": 2.448, "bond_order": 0.95, "charge": 0.26}, {"atoms": "Ge2–O1", "group": "OH", "length_ang": 1.853, "bond_order": 0.73, "charge": -0.89, "hydrogen_bonds_accepted": 0, "angle_from_the_leaving_atom": 108}, {"atoms": "Ge2–Ge3", "group": "GeH₃", "length_ang": 2.44, "bond_order": 0.97, "charge": 0.28, "angle_from_the_leaving_atom": 113}, {"atoms": "Ge2–Ge4", "group": "GeH₃", "length_ang": 2.448, "bond_order": 0.95, "charge": 0.26, "angle_from_the_leaving_atom": 112}], "highest_filled_eV": -8.948, "lowest_empty_eV": 0.971}, "etchant_with_its_waters": {"molecules": "OCl⁻ + 3 H₂O", "highest_filled_eV": -9.177, "imaginary_modes_counted_as_real_per_cm": ["35i"]}}, "mechanism": "oxidation in one step", "lowest_path_found": [{"point": "the reactants' complex", "molecules": "Ge₄H₁₀O + OCl⁻ + 3 H₂O", "free_energy_at_25_C_kJ_per_mol": {"ωB97M-V": 22.5, "PBE0-D3(BJ)": 19.3, "r²SCAN-D4": 17.4, "LC-ωPBE-D3(BJ)": 23.9, "ωB97M-V in C-PCM": 25.7}, "energy_without_thermal_terms_by_ωB97M-V_kJ_per_mol": -47.0, "centre": "Ge2", "centre's_charge": 0.45, "centre's_neighbours": [{"atoms": "Ge2–Ge5", "group": "GeH₃, which leaves", "length_ang": 2.447, "bond_order": 0.95, "charge": 0.24}, {"atoms": "Ge2–O1", "group": "OH", "length_ang": 1.838, "bond_order": 0.75, "charge": -0.87, "hydrogen_bonds_accepted": 1, "angle_from_the_leaving_atom": 108}, {"atoms": "Ge2–Ge3", "group": "GeH₃", "length_ang": 2.442, "bond_order": 0.97, "charge": 0.27, "angle_from_the_leaving_atom": 112}, {"atoms": "Ge2–Ge4", "group": "GeH₃", "length_ang": 2.448, "bond_order": 0.95, "charge": 0.27, "angle_from_the_leaving_atom": 113}], "imaginary_modes_counted_as_real_per_cm": ["82i"]}, {"point": "saddle 1", "what": "Between the two ends of its descents, Ge2–O6 forms, Ge5–O6 forms, Ge2–Ge5 breaks and O6–Cl7 breaks.", "unstable_mode_per_cm": "260i", "that_mode_mostly_changes": ["O6–Cl7", "Ge5–O6", "Ge2–O6"], "free_energy_at_25_C_kJ_per_mol": {"ωB97M-V": 90.0, "PBE0-D3(BJ)": 81.4, "r²SCAN-D4": 60.6, "LC-ωPBE-D3(BJ)": 113.3, "ωB97M-V in C-PCM": 84.1}, "energy_without_thermal_terms_by_ωB97M-V_kJ_per_mol": 19.6, "centre": "Ge2", "centre's_charge": 0.6, "centre's_neighbours": [{"atoms": "Ge2–Ge5", "group": "GeH₃, which leaves", "length_ang": 2.553, "bond_order": 0.76, "charge": 0.23}, {"atoms": "Ge2–O1", "group": "OH", "length_ang": 1.91, "bond_order": 0.6, "charge": -0.81, "hydrogen_bonds_accepted": 2, "angle_from_the_leaving_atom": 138}, {"atoms": "Ge2–Ge3", "group": "GeH₃", "length_ang": 2.502, "bond_order": 0.86, "charge": 0.16, "angle_from_the_leaving_atom": 97}, {"atoms": "Ge2–Ge4", "group": "GeH₃", "length_ang": 2.448, "bond_order": 0.94, "charge": 0.24, "angle_from_the_leaving_atom": 110}, {"atoms": "Ge2–O6", "group": "O(Cl)", "length_ang": 2.025, "bond_order": 0.43, "charge": -0.67, "hydrogen_bonds_accepted": 1, "angle_from_the_leaving_atom": 68}], "other_changing_bonds": [{"atoms": "Ge5–O6", "length_ang": 2.608, "bond_order": 0.14}, {"atoms": "O6–Cl7", "length_ang": 1.848, "bond_order": 0.85}]}, {"point": "the products' complex", "molecules": "Ge₄H₁₀O₂ + Cl⁻ + 3 H₂O", "free_energy_at_25_C_kJ_per_mol": {"ωB97M-V": -329.2, "PBE0-D3(BJ)": -313.4, "r²SCAN-D4": -322.2, "LC-ωPBE-D3(BJ)": -325.7, "ωB97M-V in C-PCM": -327.5}, "energy_without_thermal_terms_by_ωB97M-V_kJ_per_mol": -410.4, "centre": "Ge2", "centre's_charge": 0.89, "centre's_neighbours": [{"atoms": "Ge2–Ge5", "group": "GeH₃(O), which leaves", "length_ang": 3.278, "bond_order": 0, "charge": 0.81}, {"atoms": "Ge2–O1", "group": "O(Ge)", "length_ang": 1.821, "bond_order": 0.74, "charge": -0.91, "hydrogen_bonds_accepted": 1}, {"atoms": "Ge2–Ge3", "group": "GeH₃", "length_ang": 2.447, "bond_order": 0.94, "charge": 0.27}, {"atoms": "Ge2–Ge4", "group": "GeH₃", "length_ang": 2.447, "bond_order": 0.93, "charge": 0.27}, {"atoms": "Ge2–O6", "group": "OH", "length_ang": 1.83, "bond_order": 0.73, "charge": -0.85, "hydrogen_bonds_accepted": 1}]}], "barrier": {"at_25_C_kJ_per_mol": {"ωB97M-V": 90.0, "PBE0-D3(BJ)": 81.4, "r²SCAN-D4": 60.6, "LC-ωPBE-D3(BJ)": 113.3, "ωB97M-V in C-PCM": 84.1}, "range_over_the_methods_kJ_per_mol": 52.7, "that_range_as_percent_of_ωB97M-V's_barrier": 59, "by_ωB97M-V_it_runs": "from the separate reactants to saddle 1", "its_parts_by_ωB97M-V_kJ_per_mol": {"energy_in_a_vacuum": -57.2, "the_continuum": 76.8, "zero_point_energy": 9.0, "thermal_enthalpy": -2.1, "minus_T_times_entropy": 63.5}, "the_same_rise_by_the_structures'_B3LYP-D4_kJ_per_mol": 80.5}, "rates": [{"celsius": 25, "barrier_by_ωB97M-V_kJ_per_mol": 90.0, "log10_of_the_rate_per_second_with_1_mol_per_L_of_etchant": {"ωB97M-V": -3.0, "PBE0-D3(BJ)": -1.5, "r²SCAN-D4": 2.2, "LC-ωPBE-D3(BJ)": -7.1, "ωB97M-V in C-PCM": -1.9}, "log10_of_the_dilute_rate_constant_from_the_separate_reactants_by_ωB97M-V_L_per_mol_s": -3.0}, {"celsius": 80, "barrier_by_ωB97M-V_kJ_per_mol": 101.3, "log10_of_the_rate_per_second_with_1_mol_per_L_of_etchant": {"ωB97M-V": -2.1, "PBE0-D3(BJ)": -0.8, "r²SCAN-D4": 2.2, "LC-ωPBE-D3(BJ)": -5.6, "ωB97M-V in C-PCM": -1.2}}], "another_path": {"mechanism": "oxidation in several steps", "points": ["the reactants' complex", {"point": "held point 1", "what": "No clearly lower saddle was found for this part, in which Ge2–O6 forms. So B3LYP-D4 held that bond at a series of lengths, and relaxed each structure from its neighbour, starting from an arrangement that the learned potential had searched for. All of that scan lies under a minimum with the bond whole, in another arrangement, so this is that minimum, with the bond held. Any barrier between the two arrangements isn't counted.", "scan's_lengths_ang": [2.48, 2.61], "scan's_B3LYP-D4_energies_above_a_minimum_with_the_bond_whole_kJ_per_mol": [-1.3, -2.7], "free_energy_at_25_C_kJ_per_mol": {"ωB97M-V": 28.9, "PBE0-D3(BJ)": 36.5, "r²SCAN-D4": 32.0, "LC-ωPBE-D3(BJ)": 33.2, "ωB97M-V in C-PCM": 29.0}, "energy_without_thermal_terms_by_ωB97M-V_kJ_per_mol": -36.9, "centre": "Ge2", "centre's_charge": 0.44, "centre's_neighbours": [{"atoms": "Ge2–Ge5", "group": "GeH₃, which leaves", "length_ang": 2.442, "bond_order": 0.96, "charge": 0.27}, {"atoms": "Ge2–O1", "group": "OH", "length_ang": 1.939, "bond_order": 0.57, "charge": -0.88, "hydrogen_bonds_accepted": 1, "angle_from_the_leaving_atom": 98}, {"atoms": "Ge2–Ge3", "group": "GeH₃", "length_ang": 2.44, "bond_order": 0.97, "charge": 0.28, "angle_from_the_leaving_atom": 119}, {"atoms": "Ge2–Ge4", "group": "GeH₃", "length_ang": 2.442, "bond_order": 0.96, "charge": 0.26, "angle_from_the_leaving_atom": 119}, {"atoms": "Ge2–O6", "group": "O(Cl)", "length_ang": 2.479, "bond_order": 0.17, "charge": -0.73, "hydrogen_bonds_accepted": 2, "angle_from_the_leaving_atom": 81}]}, {"point": "intermediate 1", "what": "an adduct", "molecules": "Ge₄H₁₀O₂Cl⁻ + 3 H₂O", "free_energy_at_25_C_kJ_per_mol": {"ωB97M-V": 28.1, "PBE0-D3(BJ)": 35.7, "r²SCAN-D4": 31.2, "LC-ωPBE-D3(BJ)": 32.3, "ωB97M-V in C-PCM": 28.1}, "energy_without_thermal_terms_by_ωB97M-V_kJ_per_mol": -36.9, "centre": "Ge2", "centre's_charge": 0.44, "centre's_neighbours": [{"atoms": "Ge2–Ge5", "group": "GeH₃, which leaves", "length_ang": 2.442, "bond_order": 0.96, "charge": 0.27}, {"atoms": "Ge2–O1", "group": "OH", "length_ang": 1.939, "bond_order": 0.57, "charge": -0.88, "hydrogen_bonds_accepted": 1, "angle_from_the_leaving_atom": 98}, {"atoms": "Ge2–Ge3", "group": "GeH₃", "length_ang": 2.44, "bond_order": 0.97, "charge": 0.28, "angle_from_the_leaving_atom": 119}, {"atoms": "Ge2–Ge4", "group": "GeH₃", "length_ang": 2.442, "bond_order": 0.96, "charge": 0.26, "angle_from_the_leaving_atom": 119}, {"atoms": "Ge2–O6", "group": "O(Cl)", "length_ang": 2.479, "bond_order": 0.17, "charge": -0.73, "hydrogen_bonds_accepted": 2, "angle_from_the_leaving_atom": 81}]}, {"point": "saddle 2", "what": "Between the two ends of its descents, Ge5–O6 forms, Ge2–Ge5 breaks and O6–Cl7 breaks.", "unstable_mode_per_cm": "408i", "that_mode_mostly_changes": ["O6–Cl7", "Ge5–O6", "Ge2–O6"], "free_energy_at_25_C_kJ_per_mol": {"ωB97M-V": 96.5, "PBE0-D3(BJ)": 85.2, "r²SCAN-D4": 56.6, "LC-ωPBE-D3(BJ)": 124.3, "ωB97M-V in C-PCM": 84.0}, "energy_without_thermal_terms_by_ωB97M-V_kJ_per_mol": 23.3, "centre": "Ge2", "centre's_charge": 0.56, "centre's_neighbours": [{"atoms": "Ge2–Ge5", "group": "GeH₃(O), which leaves", "length_ang": 2.572, "bond_order": 0.69, "charge": 0.3}, {"atoms": "Ge2–O1", "group": "OH", "length_ang": 1.962, "bond_order": 0.53, "charge": -0.88, "hydrogen_bonds_accepted": 1, "angle_from_the_leaving_atom": 93}, {"atoms": "Ge2–Ge3", "group": "GeH₃", "length_ang": 2.444, "bond_order": 0.95, "charge": 0.25, "angle_from_the_leaving_atom": 111}, {"atoms": "Ge2–Ge4", "group": "GeH₃", "length_ang": 2.442, "bond_order": 0.95, "charge": 0.25, "angle_from_the_leaving_atom": 131}, {"atoms": "Ge2–O6", "group": "O(Cl)(Ge)", "length_ang": 2.016, "bond_order": 0.46, "charge": -0.65, "hydrogen_bonds_accepted": 1, "angle_from_the_leaving_atom": 61}], "other_changing_bonds": [{"atoms": "Ge5–O6", "length_ang": 2.391, "bond_order": 0.23}, {"atoms": "O6–Cl7", "length_ang": 1.939, "bond_order": 0.74}]}, "the products' complex"], "barrier_at_25_C_kJ_per_mol": {"ωB97M-V": 96.5, "PBE0-D3(BJ)": 85.2, "r²SCAN-D4": 56.6, "LC-ωPBE-D3(BJ)": 124.3, "ωB97M-V in C-PCM": 84.0}}, "net_reaction": {"about": "That bond's reaction with the neutral reagent, between separate molecules in the continuum with no explicit water, each at 1 mol/L but for water, which is pure. The path's own products may differ from these, as by taking up water. Against eight measured equilibria, ωB97M-V's net reactions are 28 kJ/mol (109%) too favourable for the four in which HF replaces a borate's OH, and 6 (47%) off on average for the rest.", "smiles": "OCl + [OH][Ge]([GeH3])([GeH3])[GeH3] >> Cl + [OH][Ge]([GeH3])([GeH3])[O][GeH3]", "free_energy_at_25_C_kJ_per_mol": {"ωB97M-V": -279.0, "PBE0-D3(BJ)": -262.7, "r²SCAN-D4": -275.4, "LC-ωPBE-D3(BJ)": -280.7, "CCSD(T)": -278.3, "ωB97M-V in C-PCM": -276.4}, "energy_without_thermal_terms_by_ωB97M-V_kJ_per_mol": -282.9}, "starts_in_the_search": 8516, "series": ["Ge–GeH₃, with OH or GeH₃ on the centre, in which what changes is the number of GeH₃ groups on the centre", "Ge(OH)–GeH₃, with SiH₃ or GeH₃ on the centre, in which what changes is the number of GeH₃ groups on the centre", "M(OH) with three M′H₃ groups, one of which leaves, in which what changes is the elements M and M′", "Ge(GeH₃)₂(OH)–GeH₃ with each etchant"], "structures_ang": {"the separate cluster": ["O 1.808 0.984 -0.810", "Ge 0.306 0.133 -0.140", "Ge 0.783 -2.222 -0.567", "Ge 0.159 0.662 2.246", "Ge -1.631 0.958 -1.389", "H 1.740 1.945 -0.694", "H 2.061 -2.662 0.175", "H -0.398 -3.080 -0.070", "H 0.976 -2.472 -2.077", "H 1.419 0.174 2.992", "H 0.029 2.186 2.452", "H -1.077 -0.023 2.864", "H -1.779 2.484 -1.209", "H -2.918 0.277 -0.878", "H -1.479 0.656 -2.895"], "the reactants' complex": ["O 1.414 0.017 -0.005", "Ge 0.047 0.870 -0.889", "Ge 0.763 0.849 -3.223", "Ge -0.107 3.159 -0.036", "Ge -2.009 -0.408 -0.536", "O 0.552 -1.031 2.265", "Cl 1.923 -1.341 3.224", "O -0.834 0.954 3.371", "O -0.117 -3.324 1.108", "O 1.649 -2.578 -0.978", "H 1.098 -0.335 0.882", "H -0.240 1.642 -4.086", "H 0.842 -0.594 -3.763", "H 2.154 1.502 -3.370", "H -1.070 3.986 -0.915", "H 1.279 3.839 -0.057", "H -0.637 3.205 1.414", "H -2.320 -0.562 0.966", "H -3.192 0.323 -1.206", "H -1.893 -1.815 -1.157", "H -0.760 1.686 2.740", "H -0.308 0.212 2.956", "H 0.093 -2.462 1.577", "H -1.014 -3.203 0.763", "H 1.036 -2.968 -0.317", "H 1.649 -1.625 -0.727"], "saddle 1": ["O 1.259 -0.278 -0.707", "Ge -0.332 0.482 0.027", "Ge -1.664 -1.380 -0.981", "Ge -0.821 2.513 -1.251", "Ge -1.550 0.531 2.269", "O 0.839 1.234 1.498", "Cl 2.518 1.962 1.242", "O 1.349 0.066 -3.422", "O 1.572 -2.743 0.404", "O 1.883 -1.140 2.736", "H 2.036 0.206 -0.381", "H -1.584 -2.677 -0.134", "H -3.167 -1.013 -1.077", "H -1.201 -1.759 -2.411", "H -2.210 3.064 -0.856", "H 0.221 3.620 -0.983", "H -0.845 2.241 -2.772", "H -1.077 -0.520 3.296", "H -2.998 0.131 1.861", "H -1.662 1.896 2.987", "H 1.308 -0.075 -2.443", "H 0.682 0.748 -3.587", "H 0.689 -3.142 0.393", "H 1.457 -1.882 -0.076", "H 1.786 -1.779 1.999", "H 1.511 -0.309 2.369"], "the products' complex": ["O 1.315 0.078 -0.549", "Ge 0.569 -0.743 0.895", "Ge 0.336 -3.147 0.500", "Ge 1.828 0.109 2.812", "Ge 0.942 -0.174 -2.312", "O -1.157 -0.139 0.959", "Cl -1.462 2.968 1.178", "O 1.526 2.766 0.088", "O -2.674 -0.634 -1.237", "O -2.678 2.162 -1.670", "H -1.218 0.840 1.088", "H 0.257 -3.870 1.857", "H -0.944 -3.433 -0.307", "H 1.563 -3.655 -0.277", "H 3.295 0.331 2.399", "H 1.219 1.435 3.299", "H 1.773 -0.926 3.951", "H 0.134 1.046 -2.778", "H 2.308 -0.263 -3.010", "H 0.140 -1.481 -2.440", "H 0.619 2.905 0.437", "H 1.523 1.816 -0.171", "H -2.107 -1.105 -1.867", "H -2.107 -0.517 -0.431", "H -2.696 1.182 -1.603", "H -2.303 2.449 -0.809"], "held point 1": ["O 1.144 -1.398 -1.865", "Ge 0.304 -0.348 -0.469", "Ge -1.963 -0.867 -1.208", "Ge 1.227 -1.557 1.441", "Ge 1.261 1.815 -1.077", "O -0.811 1.056 1.244", "Cl -1.914 0.234 2.245", "O 0.331 -3.946 -1.406", "O 0.785 2.392 2.924", "O -2.117 3.024 0.009", "H 2.110 -1.351 -1.787", "H -1.916 -1.298 -2.691", "H -2.574 -2.034 -0.404", "H -2.910 0.343 -1.092", "H 1.333 -0.715 2.727", "H 2.645 -2.048 1.067", "H 0.378 -2.812 1.750", "H 1.247 2.862 0.052", "H 0.509 2.403 -2.291", "H 2.730 1.589 -1.505", "H 0.160 -3.954 -0.453", "H 0.656 -3.023 -1.587", "H 1.396 2.878 2.350", "H 0.203 1.888 2.286", "H -1.640 2.275 0.469", "H -2.575 2.594 -0.728"], "intermediate 1": ["O 1.144 -1.398 -1.865", "Ge 0.304 -0.348 -0.469", "Ge -1.963 -0.867 -1.208", "Ge 1.227 -1.557 1.441", "Ge 1.261 1.815 -1.077", "O -0.811 1.056 1.244", "Cl -1.914 0.234 2.245", "O 0.331 -3.946 -1.406", "O 0.785 2.392 2.924", "O -2.117 3.024 0.009", "H 2.110 -1.351 -1.787", "H -1.916 -1.298 -2.691", "H -2.574 -2.034 -0.404", "H -2.910 0.343 -1.092", "H 1.333 -0.715 2.727", "H 2.645 -2.048 1.067", "H 0.378 -2.812 1.750", "H 1.247 2.862 0.052", "H 0.509 2.403 -2.291", "H 2.730 1.589 -1.505", "H 0.160 -3.954 -0.453", "H 0.656 -3.023 -1.587", "H 1.396 2.878 2.350", "H 0.203 1.888 2.286", "H -1.640 2.275 0.469", "H -2.575 2.594 -0.728"], "saddle 2": ["O 1.617 -1.320 -0.046", "Ge 0.203 -0.382 0.939", "Ge 0.951 -0.942 3.197", "Ge -1.524 -1.825 -0.010", "Ge 1.058 1.937 0.225", "O -0.930 1.234 1.353", "Cl -2.493 1.339 2.497", "O -2.479 1.475 -0.994", "O 1.245 -0.980 -2.659", "O -0.547 1.057 -2.994", "H 2.490 -0.967 0.184", "H -0.008 -0.410 4.283", "H 1.077 -2.472 3.375", "H 2.347 -0.332 3.462", "H -1.643 -1.664 -1.539", "H -1.162 -3.302 0.272", "H -2.906 -1.548 0.614", "H 2.241 1.561 -0.719", "H 0.202 2.953 -0.552", "H 1.680 2.645 1.450", "H -1.804 1.302 -1.688", "H -1.972 1.412 -0.154", "H 0.866 -1.810 -2.986", "H 1.397 -1.132 -1.681", "H -0.001 1.857 -2.975", "H 0.095 0.314 -2.854"]}, "run_times": ["search by a learned potential (OrbMol-v2) plus a model of solvation (26 atoms): 881 s on 32 vCPUs (Intel Xeon).", "convergence of saddles, with the descents to their ends, by B3LYP-D4 in C-PCM water, in PySCF, 5 runs (26 atoms): 651 to 3,257 s each on 16 vCPUs (AMD EPYC, Intel Xeon).", "relaxation of the lowest candidates by B3LYP-D4 in C-PCM water, in PySCF, 5 runs (26 atoms): 347 to 5,015 s each on 16 vCPUs (AMD EPYC, Intel Xeon).", "vibrations by B3LYP-D4 in C-PCM water, in PySCF, 5 runs (26 atoms): 893 to 1,425 s each on 32 vCPUs (AMD EPYC, Intel Xeon).", "def2-TZVPD single points in PySCF, in four functionals in SMD water, and in ωB97M-V also in C-PCM and a vacuum, 7 runs (26 atoms): 611 to 1,308 s each on 8 vCPUs (AMD EPYC, Intel Xeon).", "search by a learned potential (OrbMol-v2) plus a model of solvation, 5 runs (11 to 26 atoms): 31 to 606 s each on 16 vCPUs (AMD EPYC, Intel Xeon).", "relaxed scan of a bond by B3LYP-D4 in C-PCM water, in PySCF (26 atoms): 274 s on 16 vCPUs (AMD EPYC).", "relaxation of the lowest candidates by B3LYP-D4 in C-PCM water, in PySCF, 2 runs (15 to 16 atoms): 80 to 295 s each on 8 vCPUs (AMD EPYC).", "vibrations by B3LYP-D4 in C-PCM water, in PySCF, 2 runs (15 to 16 atoms): 257 to 342 s each on 16 vCPUs (AMD EPYC).", "relaxation of the lowest candidates by B3LYP-D4 in C-PCM water, in PySCF, 3 runs (2 to 11 atoms): 16 to 142 s each on 4 vCPUs (AMD EPYC, Intel Xeon).", "vibrations by B3LYP-D4 in C-PCM water, in PySCF, 3 runs (2 to 11 atoms): 7 to 135 s each on 4 vCPUs (AMD EPYC).", "search by a learned potential (OrbMol-v2) plus a model of solvation, 2 runs (2 to 3 atoms): 9 to 51 s each on 4 vCPUs (AMD EPYC).", "def2-TZVPD single points in PySCF, in four functionals in SMD water, and in ωB97M-V also in C-PCM and a vacuum, 5 runs (2 to 16 atoms): 9 to 403 s each on 4 vCPUs (AMD EPYC)."]}